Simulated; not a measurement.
{"formula": "LaTaN3", "space_group": "C2/m", "property": "orbital make-up of the electronic states", "method": {"name": "r²SCAN, with Löwdin's projections of the states", "program": "our DFT code", "known_error": "In our tests on 61 crystals, our DFT code and VASP agreed within 0.05 eV on a centre and 1 point on a share nine times in ten, but another choice of orbitals often changes a share by 10 to 60% of itself, and typically moves a centre by 0.1 eV, or by 0.3 for an early metal's d and 0.7 for a metal's p."}, "notes": ["Our DFT code projects the states on free atoms' orbitals, made orthogonal by Löwdin's method, and our own script averages over energy, so counts and shares are approximate.", "A shell's centre is the mean energy of the middle 80% of its filled states, over all its element's atoms, and its marks are the means around their 10% and 90% points. Its count includes its share of the bonds, so a formally empty shell has one too.", "What a shell has below the lowest energy that is counted, as in the 2s bands of N, O and F, is left out, so its count can be short.", "Energies are from the valence-band top, and states are counted down to −12 eV. A shell may have gaps between its marks, so its centre is a mean and needn't be a level. Weight in a distant band can pull a mark far out, and the centre too.", "The shares of the highest filled and the lowest empty state are means over any states that are degenerate with them. Those within 0.3 eV can differ, since a flatter band nearby can outweigh that state.", "The rest of the states lies in shells that aren't named, such as most elements' outer s, or in no orbital, as between the atoms. Most metals' empty p shells aren't projected on, so their neighbours' counts and shares take in part of that weight.", "The d shell of La is wide enough to take in part of the neighbours' states, so its weight in the filled states can be too high.", "The f shell of La is empty in the free atom, so its count is mixed in from other states, and its weight in the filled states depends much on the projection.", "r²SCAN puts the empty f levels of La too low, so their share of the lowest empty states can be too high.", "These states are calculated without spin–orbit coupling, which would split Ta 5d.", "The remaining notes are on the crystal's structure and ground state.", "The gap in r²SCAN is typically 20 to 30% too narrow, by our tests."], "caution": "The crystal's structure or ground state is in some doubt; see the notes after the results.", "structure": {"cell": {"a": 14.783, "b": 3.755, "c": 5.989, "beta": 107.05}, "sites": [["La", "4i", 0.0903, 1, 0.2906], ["Ta", "4i", 0.3388, 1, 0.1221], ["N", "4i", 0.1906, 1, 0.0249], ["N", "4i", 0.3705, 1, 0.4495], ["N", "4i", 0.4639, 1, 0.0497]], "relaxed_in": "r²SCAN", "starting_structure": "a calculated one from the Alexandria database"}, "values": {"filled_shells": {"La 5d": {"electrons_per_atom": 1.4, "centre_eV": -2.92, "lower_mark_eV": -5.7, "upper_mark_eV": -0.8}, "La 4f": {"electrons_per_atom": 0.2, "centre_eV": -1.83, "lower_mark_eV": -4.4, "upper_mark_eV": -0.3}, "Ta 5d": {"electrons_per_atom": 2.8, "centre_eV": -3.79, "lower_mark_eV": -6.2, "upper_mark_eV": -1.6}, "N 2p": {"electrons_per_atom": 3.9, "centre_eV": -3.25, "lower_mark_eV": -6.1, "upper_mark_eV": -0.8}}, "shares_within_0.3_eV_of_the_valence_band_top_percent": {"N 2p": 78, "La 5d": 9, "La 4f": 6, "Ta 5d": 4, "the rest": 3}, "shares_within_0.3_eV_of_the_conduction_band_bottom_percent": {"La 5d": 46, "Ta 5d": 24, "La 4f": 15, "N 2p": 10, "the rest": 6}, "shares_of_the_highest_filled_state_percent": {"N 2p": 85, "La 4f": 9, "La 5d": 2, "Ta 5d": 1, "the rest": 3}, "shares_of_the_lowest_empty_state_percent": {"La 5d": 58, "La 4f": 12, "Ta 5d": 10, "N 2p": 10, "the rest": 10}}, "ground_state": {"method": "r²SCAN", "program": "our DFT code", "energy_above_hull_meV_per_atom": 81, "magnetic_order": "none"}, "notes_on_the_results": {"notes": ["The remaining notes are on the crystal's structure and ground state.", "The crystal's relaxation began in space group P-1 with 10 atoms in the primitive cell, and ended within 0.03 Å of the higher symmetry of space group C2/m.", "Another structure of this formula, one from the Materials Project in space group P2_1/c, lies 22 meV per atom below the crystal."]}, "run_times": {"this_property": ["Our DFT code, r²SCAN single point with density of states (10 atoms, 140 k-points, 1,200-point k-mesh for the density of states): 26 s on 16 vCPUs (AMD EPYC)."]}}